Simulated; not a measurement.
{"formula": "CaPd2F8", "space_group": "C2/m", "property": "orbital make-up of the electronic states", "method": {"name": "r²SCAN, with Löwdin's projections of the states", "program": "our DFT code", "known_error": "In our tests on 61 crystals, our DFT code and VASP agreed within 0.05 eV on a centre and 1 point on a share nine times in ten, but another choice of orbitals often changes a share by 10 to 60% of itself, and typically moves a centre by 0.1 eV, or by 0.3 for an early metal's d and 0.7 for a metal's p."}, "notes": ["Our DFT code projects the states on free atoms' orbitals, made orthogonal by Löwdin's method, and our own script averages over energy, so counts and shares are approximate.", "A shell's centre is the mean energy of the middle 80% of its filled states, over all its element's atoms, and its marks are the means around their 10% and 90% points. Its count includes its share of the bonds, so a formally empty shell has one too.", "What a shell has below the lowest energy that is counted, as in the 2s bands of N, O and F, is left out, so its count can be short.", "Energies are from the valence-band top, and states are counted down to −12 eV. A shell may have gaps between its marks, so its centre is a mean and needn't be a level. Weight in a distant band can pull a mark far out, and the centre too.", "The shares of the highest filled and the lowest empty state are means over any states that are degenerate with them. Those within 0.3 eV can differ, since a flatter band nearby can outweigh that state.", "The rest of the states lies in shells that aren't named, such as most elements' outer s, or in no orbital, as between the atoms. Most metals' empty p shells aren't projected on, so their neighbours' counts and shares take in part of that weight.", "The empty d shell of Ca is projected on for the shares, and not for the counts.", "The d shell of Ca is wide enough to take in part of the neighbours' states, so its weight in the filled states can be too high.", "The remaining notes are on the crystal's structure and ground state.", "r²SCAN can choose the wrong magnetic order, or give one to a crystal that really has none."], "caution": "The crystal's structure or ground state is in some doubt; see the notes after the results.", "values": {"filled_shells": {"Pd 4d": {"electrons_per_atom": 7.9, "centre_eV": -2.44, "lower_mark_eV": -5.6, "upper_mark_eV": -0.2}, "F 2p": {"electrons_per_atom": 5.6, "centre_eV": -3.02, "lower_mark_eV": -5.3, "upper_mark_eV": -0.8}}, "shares_within_0.3_eV_of_the_valence_band_top_percent": {"Pd 4d": 51, "F 2p": 46, "the rest": 3}, "shares_within_0.3_eV_of_the_conduction_band_bottom_percent": {"Pd 4d": 67, "F 2p": 28, "the rest": 5}, "shares_of_the_highest_filled_state_percent": {"Pd 4d": 54, "F 2p": 42, "the rest": 4}, "shares_of_the_lowest_empty_state_percent": {"Pd 4d": 70, "F 2p": 24, "the rest": 6}}, "structure": {"cell": {"a": 9.705, "b": 7.202, "c": 4.492, "beta": 93.79}, "sites": [["Ca", "2a", 0, 0, 0], ["Pd", "4i", 0.3821, 0, 0.7421], ["F", "4i", 0.1842, 0, 0.7299], ["F", "4i", 0.4102, 0, 0.2445], ["F", "8j", 0.1148, 0.2323, 0.2528]], "relaxed_in": "r²SCAN", "starting_structure": "a calculated one from the Alexandria database"}, "ground_state": {"method": "r²SCAN", "program": "our DFT code", "energy_above_hull_meV_per_atom": 69, "magnetic_order": "antiferromagnetic"}, "notes_on_the_results": {"notes": ["The remaining notes are on the crystal's structure and ground state.", "Without a U, the gap in r²SCAN of a compound with moments on an open d shell can be several times too narrow."]}, "run_times": {"this_property": ["Our DFT code, r²SCAN single point with density of states, 2 runs (22 atoms, 5×5×5 k-mesh, 10×10×10 k-mesh for the density of states, spin-polarised): 78 to 82 s each on 16 vCPUs (AMD EPYC).", "Of these, the runs added for the analysis of the shells (methods run: r²SCAN) used 22 vCPU-minutes.", "Of these, the runs added for the analysis of the band edges (methods run: r²SCAN) used 21 vCPU-minutes.", "A calculation may also rest on runs that weren't added for it."]}}